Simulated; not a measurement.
{"formula": "Li3Nb4O12", "space_group": "P1", "property": "refractive index and optical absorption", "method": {"name": "r²SCAN by independent particles, moved to HSE06's gap, without excitons, local fields, phonons or spin–orbit coupling", "program": "dft", "known_error": "We have no test on magnets, and in our tests on 54 other crystals with direct gaps over 1.2 eV, it missed the refractive index measured below the gap by 3% on average."}, "notes": ["The onsets share the error of HSE06's gap. We have no test on such magnets, and in our tests on 44 magnetic insulators of 3d metals HSE06 missed the measured gap by 0.7 eV on average.", "The remaining notes are on the crystal's structure and ground state.", "Where the moments lie on non-metals, the gap in r²SCAN can be far narrower than a hybrid functional's.", "r²SCAN can choose the wrong magnetic order, or give one to a crystal that really has none."], "caution": "Some of these results are doubtful; see the notes after them.", "structure": {"cell": {"a": 5.143, "b": 5.173, "c": 9.713, "alpha": 75.17, "beta": 75.68, "gamma": 60.61}, "sites": [["Li", "1a", 0, 0, 0], ["Li", "1a", 0.2585, 0.2605, 0.241], ["Li", "1a", 0.7341, 0.7716, 0.742], ["Nb", "1a", 0.0667, 0.1507, 0.6737], ["Nb", "1a", 0.34, 0.3749, 0.9183], ["Nb", "1a", 0.6149, 0.6181, 0.1674], ["Nb", "1a", 0.8779, 0.8717, 0.404], ["O", "1a", 0.0701, 0.4904, 0.5645], ["O", "1a", 0.0905, 0.7402, 0.8201], ["O", "1a", 0.2408, 0.8651, 0.3079], ["O", "1a", 0.3357, 0.1062, 0.8184], ["O", "1a", 0.3515, 0.5953, 0.0679], ["O", "1a", 0.4883, 0.8896, 0.5726], ["O", "1a", 0.6011, 0.9837, 0.0634], ["O", "1a", 0.6084, 0.2311, 0.3081], ["O", "1a", 0.7255, 0.3588, 0.8178], ["O", "1a", 0.8617, 0.6032, 0.3104], ["O", "1a", 0.8645, 0.0647, 0.5706], ["O", "1a", 0.9879, 0.3522, 0.066]], "relaxed_in": "r²SCAN", "starting_structure": "a calculated one from the Alexandria database"}, "values": {"refractive_index_at_long_wavelengths": 2.22, "electronic_permittivity": 4.92, "refractive_index_at_589_nm": 2.43, "refractive_index_at_589_nm_by_polarisation": {"at 61° from c": 2.35, "at 47° from b": 2.36, "at 31° from a": 2.57}, "birefringence_at_long_wavelengths": 0.12, "birefringence_at_589_nm": 0.227, "abbe_number": null, "onset_of_direct_absorption_at_1_per_μm_eV": 2.15, "onset_above_band_gap_eV": 0.09, "onset_of_direct_absorption_at_10_per_μm_eV": 5.3, "direct_absorption_at_589_nm_per_μm": 0.49, "efficiency_of_an_ideal_solar_cell_0.5_μm_thick_by_direct_absorption_percent": 18.7}, "ground_state": {"method": "r²SCAN", "program": "dft", "energy_above_hull_meV_per_atom": 87, "magnetic_order": "antiferromagnetic", "kind_of_order_is_decided_in_this_method": false}, "notes_on_the_results": {"notes": ["Every transition is moved up by 1.22 eV, which makes the least direct gap 2.06 eV, as in HSE06. That is also its band gap.", "The transition across r²SCAN's least direct gap is forbidden or nearly so: its Kane energy 2|p|²/m is under 0.01 eV. No transition at that point up to 3.0 eV higher has a mean Kane energy of 1 eV.", "Some polarisation reaches 1 per μm at 2.10 eV, and at 2.35 eV all of them do, a spread of 0.26 eV. The first polarisation lies at 17° from c and the last at 37° from b, 77° apart.", "Up to 9 eV, the mean ε₂, smoothed, has peaks of 1.5 at 2.8 eV and 8.3 at 6.0 eV.", "Light of 589 nm lies above the direct gap, so the index there is the real part of a complex one, which we haven't tested and which can change fast with the wavelength. The mean index rises by 0.1477 from 656 to 486 nm, for an Abbe number of 9.7, which doesn't count, since the crystal absorbs at or near those wavelengths.", "Sunlight (AM1.5G) offers 13.4 mA/cm² above the band gap of 2.06 eV, of which a film 500 nm thick on a mirror, with no reflection at its front, absorbs 11.6. With only the radiative loss of a perfect absorber with that gap, a film's efficiency would be 18.7%. That is as uncertain as the absorption near the edge.", "The shift exceeds the gap that it corrects, so the strength of the absorption near the edge is uncertain. Where that absorption is strong, the index is uncertain too, even at long wavelengths. In a magnet one shift for all transitions is crude, and those within an ion's own shell, which colour many such crystals, are missing.", "The remaining notes are on the crystal's structure and ground state.", "The crystal's relaxation began in space group R3 with 19 atoms in the primitive cell, and didn't keep that symmetry.", "Against the structure on which the magnetic orders were first compared, the lowest one's relaxation strains the crystal by up to 1.3% and shifts atoms by up to 0.19 Å."]}, "run_times": {"this_property": ["HSE06 single point with band energies (38 atoms, 16 k-points, bands at 6 k-points, spin-polarised): 3.2 min on 16 vCPUs (AMD EPYC).", "r²SCAN single point with independent-particle optics, 2 runs (38 atoms, 256 k-points, spin-polarised): 14 min (1 k-point for the optics, 87 empty bands) and 52 min (140 empty bands) on 16 vCPUs (AMD EPYC).", "Together these used 18 vCPU-hours."]}}